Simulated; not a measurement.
{"formula": "CaIr2", "space_group": "Fd-3m", "property": "a calculation that gave no result", "of": {"calculation": "magnetocrystalline anisotropy", "settings": {"functional": "r2SCAN", "self-consistent": false}}, "method": {"name": "magnetocrystalline anisotropy, for the crystal as relaxed in r²SCAN", "program": "dft"}, "notes": ["The remaining notes are on the crystal's structure and ground state.", "A real form can lie above another if it is made at high pressure or temperature. DFT can also misrank two forms, as r²SCAN puts rutile above anatase, and hcp Co above bcc."], "caution": "The crystal's structure or ground state is in some doubt; see the notes after the results.", "structure": {"origin_choice": 2, "cell": {"a": 7.53}, "sites": [["Ca", "8a", 0.125, 0.125, 0.125], ["Ir", "16d", 0.5, 0.5, 0.5]], "relaxed_in": "r²SCAN", "starting_structure": "a calculated one from the Materials Project"}, "ground_state": {"method": "r²SCAN", "program": "dft", "energy_above_hull_meV_per_atom": 21, "magnetic_order": "ferromagnetic"}, "notes_on_the_results": {"notes": ["No orbital moments are given, since the spins' response to spin–orbit coupling could not be solved. By its cubic symmetry the crystal has no anisotropy of second order.", "The remaining notes are on the crystal's structure and ground state.", "The crystal lies 21 meV per atom above another structure of this formula, one built by analogy with a form of MgIr₂, in space group P6_3/mmc.", "DFT often gives a metal weak moments that the real one lacks, so this one's may not be real.", "Spin–orbit coupling takes the ground state's density of states at the Fermi level from 0.61 to 0.90 per eV per atom. So large a change may come from a sharp peak, and is then unreliable.", "Spin–orbit coupling takes the ground state's largest spin moment from 0.22 to 0.10 μB."]}, "run_times": {"this_calculation": ["r²SCAN single point with force-theorem magnetic anisotropy, stopped by an error (6 atoms, 7×7×7 k-mesh, spin-polarised): 10 s on 16 vCPUs (Intel Xeon)."]}}